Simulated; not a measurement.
{"fragment": "H", "formula": "H", "covered_by": "O*, 9 in the cell, or 8.9 a nm²", "face": "RhAl(110)", "about": "Part of a network of reactions for the thermal atomic layer deposition of RhAl on itself. The slab was cut from the crystal at rev-vdW-DF2's lattice (a = 2.990 Å), and is 6.4 Å thick, with its lowest 50% of atoms held and Al and Rh outermost. In rev-vdW-DF2 it had the lowest surface energy of 8 endings of 5 low-index faces that aren't polar, each in its smallest cell, at chemical potentials midway between those of the film's equilibria with its two neighbouring solids. In rev-vdW-DF2's tests of this slab with Cl, CO and an adatom, a finer k-mesh than the energies' moved an energy of adsorption by up to 0.04 eV (2.3%), a wider cell (where the site was the same) by 0.009 eV (0.5%), and more held layers by 0.06 eV (3.7%), where the percentages are of those energies' mean size.", "method": "Plane-wave PAW DFT in our DFT code. rev-vdW-DF2 made the structures and vibrations, from starts that learned potentials proposed, and r²SCAN+rVV10, optB88-vdW and RPBE are single points on those structures. optB88-vdW is close kin to rev-vdW-DF2, so their agreement shows little. RPBE has no dispersion, so it binds large fragments too weakly, to the slab and to each other. A star marks what is adsorbed. Energies are electronic, with no zero-point energy unless they say so. PET-MAD ran with D3 dispersion. The slab is Al32Rh32, with its lowest 32 atoms held, in a cell of 1.01 nm² by 22.5 Å, with a dipole correction. Its k-mesh is 2×2 shifted for structures and 3×3 for energies, which are extrapolated from a Gaussian smearing of 0.2 eV. Each energy had a search for lower electronic states. rev-vdW-DF2's also tested for a magnet, and the other methods have spin only where it found one. In a bond or a structure the slab's atoms are marked (s) and the layer's (l), and z is from the slab's highest atom under the layer alone. Atoms count as bonded within 1.22 times the sum of their covalent radii plus 0.1 Å, and hollows of different stacking aren't told apart. Wavenumbers are with the slab held still, so by the reduced mass the stretch of a bond to one of its atoms is too low, by up to about half where that atom is much the lighter. The layer is held still too, so the stretch of a heavy atom's bond to one of its light atoms can be several times too low. The layer's copies are spectators, and whatever the equation names is added to them. Every structure has that same count, which stay whole on the slab but are arranged anew, and its energy is taken against the layer alone, as its own search arranged it, which needn't be the lowest way. What is added can squeeze the spectators into the rest of a small cell, which can cost more than on a wide face at this coverage. Only a metal atom that is added, bare or in a complex, may bond to spectators, and not if one of its ligands is their like. Any other bond to one counts as another species, and so as another step. Whether such a layer would form, or last at a process's temperature, isn't tested here.", "the_layer_alone_in_rev-vdW-DF2": {"copies_by_their_bonds": {"O to 2 Al and 1 Rh": 8, "O to 2 Al": 1}, "it_rebuilds_the_face": "It moves atoms of the slab by up to about 1.4 Å."}, "known_errors": ["Against 9 binding energies of H, O and small molecules on Ru, Rh and Ir, derived from measurements, the mean absolute error was 0.33 eV (29% of the mean size) in rev-vdW-DF2, 0.49 (43%) in r²SCAN+rVV10, 0.33 (29%) in optB88-vdW and 0.29 (25%) in RPBE. In rev-vdW-DF2, all of them were too strong. RPBE's error is mostly that of NH₃ and two alkanes, which it binds too weakly or not at all. In rev-vdW-DF2, 7 differences between them of over 0.2 eV (0.61 on average) were 25% off, and 100% had the right sign. So rev-vdW-DF2 missed our pass mark (0.2 eV and 25%, with differences under 50% off and 85% right in sign). Trends between faces are barely tested. No measured case had a halogen, a precursor or a large ligand, or was on Mo or a compound.", "That check is of clean faces. Among spectators only two values were checked, water's binding among O on Ru and CO's barrier to burning among O on Rh (with 0.44 of a layer, against the measured 0.5), and the mean absolute error was 0.18 eV (20% of the mean size) in rev-vdW-DF2, 0.33 (37%) in r²SCAN+rVV10, 0.18 (21%) in optB88-vdW and 0.27 (30%) in RPBE. These are too few for a pass.", "A lower arrangement may exist. A fragment that is no step's reactant has seldom had such a start.", "Of 161 random states and tops on covered faces, a search twice as long from another seed found one lower by over 0.1 eV for 29 (18%), by 1.12 eV at most, and only a higher one for 25. It found one for 1 of the 2 that had none.", "In 14 random cases with no spin in the narrower cells, VASP's r²SCAN+rVV10 gave the saddles' heights over their two ends within 0.008 eV of this program's on average (1.0% of their mean size), and 0.04 eV at worst."], "search": "The learned potential PET-MAD relaxed 128 starts, and then 64 changes to the lowest. Some were set aside, as it bonded to a spectator (6 starts). Another learned potential relaxed the lowest again. DFT relaxed 5 of the proposed structures.", "reaction": "0.5 H2(g) → H*", "its_energy_eV": {"covered": {"rev-vdW-DF2": -0.27, "r²SCAN+rVV10": -0.41, "optB88-vdW": -0.24, "RPBE": -0.11, "range": "0.30 eV, 117% of their mean size (0.17 eV without RPBE)", "signs": "agree"}, "clean": {"rev-vdW-DF2": -0.49, "r²SCAN+rVV10": -0.6, "optB88-vdW": -0.43, "RPBE": -0.37}}, "rise_from_the_clean_face_eV": {"rev-vdW-DF2": 0.22, "r²SCAN+rVV10": 0.2, "optB88-vdW": 0.2, "RPBE": 0.26, "range": "0.06 eV, 27% of their mean size (0.02 eV without RPBE)", "signs": "agree"}, "in_rev-vdW-DF2": {"bonded": "H to 1 Al and 2 Rh", "bonded_on_the_clean_face": "H to 1 Al and 2 Rh", "bonds_to_the_slab_Å": {"H1–Rh(s)": [1.77, 1.79], "H1–Al(s)": [1.89]}, "bader_charge_e": -0.38, "work_function_eV": {"the_layer_alone": 5.78, "with_it": 5.72}, "wavenumbers_cm-1": "818 1057 1202", "to_the_nearest_spectators_Å": ["H1–O(l) 2.76", "H1–O(l) 2.83", "H1–O(l) 2.86"], "structure_Å": "H1 0.00 0.00 -0.51; Al(s) -1.55 1.05 -0.82; Rh(s) -0.56 -1.43 -1.44; Rh(s) 1.10 1.00 -1.47; O(l) 1.02 -2.54 -0.20; O(l) -1.09 2.55 0.05; O(l) -2.81 0.09 -0.01"}, "notes_on_the_results": {"doubts": ["H*, with the layer, moves an atom of the slab by about 1.43 Å, so it doesn't simply lie on the face as that was cut."]}, "run_times": ["a search for a fragment's layers with the learned potential PET-MAD (82 atoms): 1,553 s on 16 vCPUs (AMD EPYC).", "anneals by molecular dynamics, and relaxations with a learned potential, and not DFT (73 atoms): 100 s on one shared H100.", "relaxations with a learned potential, and not DFT, 2 runs (73 to 74 atoms): 2 s each on one shared H100.", "rev-vdW-DF2 relaxation of a slab in our DFT code, 10 runs (73 to 74 atoms): 47 to 280 s each on 16 vCPUs (AMD EPYC, Intel Xeon).", "rev-vdW-DF2 single point on a slab in our DFT code, with a search for lower electronic states, 3 runs (73 to 74 atoms): 23 to 214 s each on 16 vCPUs (AMD EPYC).", "a search for a fragment's poses with the learned potential PET-MAD (65 atoms): 48 s on 16 vCPUs (Intel Xeon).", "a search for a fragment's poses among spectators with the learned potential PET-MAD (74 atoms): 284 s on 16 vCPUs (Intel Xeon).", "r²SCAN+rVV10 single point on a slab in our DFT code, with a search for lower electronic states, 2 runs (73 to 74 atoms): 96 to 211 s each on 16 vCPUs (AMD EPYC, Intel Xeon).", "optB88-vdW single point on a slab in our DFT code, with a search for lower electronic states, 2 runs (73 to 74 atoms): 36 to 58 s each on 16 vCPUs (AMD EPYC, Intel Xeon).", "RPBE single point on a slab in our DFT code, with a search for lower electronic states, 2 runs (73 to 74 atoms): 18 to 22 s each on 16 vCPUs (AMD EPYC).", "rev-vdW-DF2 force constants of an adsorbate by finite differences in our DFT code (74 atoms): 61 s on 16 vCPUs (AMD EPYC)."]}